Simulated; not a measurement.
{"formula": "AgBi(CO3)2", "space_group": "C2/c", "property": "infrared spectrum", "method": {"name": "r²SCAN, from the harmonic vibrations at Γ and the Born charges", "program": "dft", "known_error": "In our tests of r²SCAN on 200 measured infrared and Raman lines of 41 crystals, half of the frequencies were within 1.6% and nine in ten within 7%, soft ones worst, but no intensity was compared with a measurement."}, "notes": ["By symmetry, the optical modes are 14Ag + 16Bg, seen in Raman spectra alone; and 13Au + 14Bu, seen in infrared spectra alone.", "Only a few kinds of bond are examined in naming a mode's motion, so it may also stretch others.", "The lines are at their harmonic, transverse frequencies. Stability away from Γ wasn't calculated. Intensities are areas, averaged over directions and for a mole of the formula as it's written. A relative one has the largest as 100, and is null where symmetry forbids the line. Brackets give the direction of the field that is absorbed. Only the main shares of the kinetic energy are given.", "The values leave out spin–orbit coupling.", "The remaining notes are on the crystal's structure and ground state.", "r²SCAN puts Cu's and Ag's filled d levels too high, so such a compound's gap is typically 0.8 to 1.5 eV too narrow, and can close.", "With spin–orbit coupling a gap in r²SCAN is usually too narrow, so it needn't be nearer the real one than the gap without."], "values": {"infrared_active_lines": 27, "strongest_line_cm-1": 1513, "its_intensity_km_per_mol": 3404, "total_intensity_km_per_mol": 9291, "highest_polar_longitudinal_frequency_cm-1": 1626, "lines": [{"frequency_cm-1": 23, "symmetry": "Au (∥ b)", "relative_intensity": 0, "raman_active": false, "kinetic_energy": "Ag 42%, O 34%, Bi 20%"}, {"frequency_cm-1": 44, "symmetry": "Bg", "relative_intensity": null, "raman_active": true, "kinetic_energy": "Ag 58%, O 21%, Bi 19%"}, {"frequency_cm-1": 48, "symmetry": "Ag", "relative_intensity": null, "raman_active": true, "kinetic_energy": "Ag 96%"}, {"frequency_cm-1": 50, "symmetry": "Bu (⊥ b)", "relative_intensity": 0, "raman_active": false, "kinetic_energy": "Ag 68%, Bi 28%"}, {"frequency_cm-1": 51, "symmetry": "Bg", "relative_intensity": null, "raman_active": true, "kinetic_energy": "Bi 54%, Ag 36%"}, {"frequency_cm-1": 66, "symmetry": "Ag", "relative_intensity": null, "raman_active": true, "kinetic_energy": "Bi 74%, O 21%"}, {"frequency_cm-1": 79, "symmetry": "Bu (⊥ b)", "relative_intensity": 4, "raman_active": false, "kinetic_energy": "O 77%"}, {"frequency_cm-1": 85, "symmetry": "Bg", "relative_intensity": null, "raman_active": true, "kinetic_energy": "Bi 60%, O 32%"}, {"frequency_cm-1": 89, "symmetry": "Au (∥ b)", "relative_intensity": 0, "raman_active": false, "kinetic_energy": "O 58%, Ag 33%", "motion": "stretches Ag–O"}, {"frequency_cm-1": 96, "symmetry": "Bg", "relative_intensity": null, "raman_active": true, "kinetic_energy": "Ag 43%, O 40%"}, {"frequency_cm-1": 99, "symmetry": "Ag", "relative_intensity": null, "raman_active": true, "kinetic_energy": "O 74%", "motion": "shifts CO₃ groups"}, {"frequency_cm-1": 99, "symmetry": "Bu (⊥ b)", "relative_intensity": 2, "raman_active": false, "kinetic_energy": "Ag 42%, Bi 29%, O 28%"}, {"frequency_cm-1": 116, "symmetry": "Bu (⊥ b)", "relative_intensity": 3, "raman_active": false, "kinetic_energy": "O 71%", "motion": "shifts CO₃ groups"}, {"frequency_cm-1": 116, "symmetry": "Bg", "relative_intensity": null, "raman_active": true, "kinetic_energy": "Ag 37%, Bi 34%, O 25%"}, {"frequency_cm-1": 129, "symmetry": "Au (∥ b)", "relative_intensity": 1, "raman_active": false, "kinetic_energy": "O 90%"}, {"frequency_cm-1": 132, "symmetry": "Bg", "relative_intensity": null, "raman_active": true, "kinetic_energy": "O 86%"}, {"frequency_cm-1": 133, "symmetry": "Bu (⊥ b)", "relative_intensity": 4, "raman_active": false, "kinetic_energy": "O 83%", "motion": "turns CO₃ groups"}, {"frequency_cm-1": 134, "symmetry": "Ag", "relative_intensity": null, "raman_active": true, "kinetic_energy": "O 81%", "motion": "shifts CO₃ groups"}, {"frequency_cm-1": 149, "symmetry": "Bg", "relative_intensity": null, "raman_active": true, "kinetic_energy": "O 79%"}, {"frequency_cm-1": 159, "symmetry": "Ag", "relative_intensity": null, "raman_active": true, "kinetic_energy": "O 88%", "motion": "turns CO₃ groups"}, {"frequency_cm-1": 165, "symmetry": "Au (∥ b)", "relative_intensity": 12, "raman_active": false, "kinetic_energy": "O 63%, Bi 28%", "motion": "stretches Bi–O"}, {"frequency_cm-1": 169, "symmetry": "Ag", "relative_intensity": null, "raman_active": true, "kinetic_energy": "O 95%", "motion": "turns CO₃ groups"}, {"frequency_cm-1": 169, "symmetry": "Bu (⊥ b)", "relative_intensity": 2, "raman_active": false, "kinetic_energy": "O 95%", "motion": "turns CO₃ groups"}, {"frequency_cm-1": 182, "symmetry": "Bg", "relative_intensity": null, "raman_active": true, "kinetic_energy": "O 86%", "motion": "stretches Bi–O"}, {"frequency_cm-1": 186, "symmetry": "Bu (⊥ b)", "relative_intensity": 13, "raman_active": false, "kinetic_energy": "O 78%", "motion": "shifts CO₃ groups"}, {"frequency_cm-1": 188, "symmetry": "Au (∥ b)", "relative_intensity": 1, "raman_active": false, "kinetic_energy": "O 95%", "motion": "turns CO₃ groups"}, {"frequency_cm-1": 202, "symmetry": "Bg", "relative_intensity": null, "raman_active": true, "kinetic_energy": "O 91%", "motion": "turns CO₃ groups"}, {"frequency_cm-1": 216, "symmetry": "Ag", "relative_intensity": null, "raman_active": true, "kinetic_energy": "O 90%", "motion": "turns CO₃ groups"}, {"frequency_cm-1": 233, "symmetry": "Au (∥ b)", "relative_intensity": 0, "raman_active": false, "kinetic_energy": "O 92%", "motion": "turns CO₃ groups"}, {"frequency_cm-1": 252, "symmetry": "Bu (⊥ b)", "relative_intensity": 9, "raman_active": false, "kinetic_energy": "O 63%, Ag 29%", "motion": "stretches Ag–O and Bi–O"}, {"frequency_cm-1": 280, "symmetry": "Au (∥ b)", "relative_intensity": 0, "raman_active": false, "kinetic_energy": "O 88%", "motion": "turns CO₃ groups"}, {"frequency_cm-1": 294, "symmetry": "Bg", "relative_intensity": null, "raman_active": true, "kinetic_energy": "O 73%, Ag 16%", "motion": "stretches Bi–O and Ag–O"}, {"frequency_cm-1": 302, "symmetry": "Ag", "relative_intensity": null, "raman_active": true, "kinetic_energy": "O 89%", "motion": "stretches Bi–O"}, {"frequency_cm-1": 655, "symmetry": "Au (∥ b)", "relative_intensity": 0, "raman_active": false, "kinetic_energy": "O 93%", "motion": "bends CO₃ groups"}, {"frequency_cm-1": 659, "symmetry": "Bu (⊥ b)", "relative_intensity": 0, "raman_active": false, "kinetic_energy": "O 92%", "motion": "bends CO₃ groups"}, {"frequency_cm-1": 659, "symmetry": "Bg", "relative_intensity": null, "raman_active": true, "kinetic_energy": "O 94%", "motion": "bends CO₃ groups"}, {"frequency_cm-1": 665, "symmetry": "Ag", "relative_intensity": null, "raman_active": true, "kinetic_energy": "O 92%", "motion": "bends CO₃ groups"}, {"frequency_cm-1": 758, "symmetry": "Bg", "relative_intensity": null, "raman_active": true, "kinetic_energy": "O 91%", "motion": "bends CO₃ groups"}, {"frequency_cm-1": 759, "symmetry": "Bu (⊥ b)", "relative_intensity": 2, "raman_active": false, "kinetic_energy": "O 91%", "motion": "bends CO₃ groups"}, {"frequency_cm-1": 760, "symmetry": "Ag", "relative_intensity": null, "raman_active": true, "kinetic_energy": "O 92%", "motion": "bends CO₃ groups"}, {"frequency_cm-1": 768, "symmetry": "Au (∥ b)", "relative_intensity": 0, "raman_active": false, "kinetic_energy": "O 91%", "motion": "bends CO₃ groups"}, {"frequency_cm-1": 808, "symmetry": "Au (∥ b)", "relative_intensity": 2, "raman_active": false, "kinetic_energy": "C 79%, O 21%", "motion": "bends CO₃ groups"}, {"frequency_cm-1": 812, "symmetry": "Bu (⊥ b)", "relative_intensity": 1, "raman_active": false, "kinetic_energy": "C 79%, O 21%", "motion": "bends CO₃ groups"}, {"frequency_cm-1": 812, "symmetry": "Ag", "relative_intensity": null, "raman_active": true, "kinetic_energy": "C 79%, O 21%", "motion": "bends CO₃ groups"}, {"frequency_cm-1": 815, "symmetry": "Bg", "relative_intensity": null, "raman_active": true, "kinetic_energy": "C 79%, O 21%", "motion": "bends CO₃ groups"}, {"frequency_cm-1": 1077, "symmetry": "Bu (⊥ b)", "relative_intensity": 3, "raman_active": false, "kinetic_energy": "O 96%", "motion": "stretches C–O symmetrically"}, {"frequency_cm-1": 1078, "symmetry": "Au (∥ b)", "relative_intensity": 0, "raman_active": false, "kinetic_energy": "O 97%", "motion": "stretches C–O symmetrically"}, {"frequency_cm-1": 1082, "symmetry": "Bg", "relative_intensity": null, "raman_active": true, "kinetic_energy": "O 97%", "motion": "stretches C–O symmetrically"}, {"frequency_cm-1": 1086, "symmetry": "Ag", "relative_intensity": null, "raman_active": true, "kinetic_energy": "O 98%", "motion": "stretches C–O symmetrically"}, {"frequency_cm-1": 1313, "symmetry": "Bu (⊥ b)", "relative_intensity": 75, "raman_active": false, "kinetic_energy": "C 71%, O 29%", "motion": "stretches C–O antisymmetrically"}, {"frequency_cm-1": 1336, "symmetry": "Ag", "relative_intensity": null, "raman_active": true, "kinetic_energy": "C 71%, O 29%", "motion": "stretches C–O antisymmetrically"}, {"frequency_cm-1": 1339, "symmetry": "Au (∥ b)", "relative_intensity": 0, "raman_active": false, "kinetic_energy": "C 71%, O 29%", "motion": "stretches C–O antisymmetrically"}, {"frequency_cm-1": 1342, "symmetry": "Bg", "relative_intensity": null, "raman_active": true, "kinetic_energy": "C 71%, O 29%", "motion": "stretches C–O antisymmetrically"}, {"frequency_cm-1": 1506, "symmetry": "Ag", "relative_intensity": null, "raman_active": true, "kinetic_energy": "C 73%, O 27%", "motion": "stretches C–O antisymmetrically"}, {"frequency_cm-1": 1513, "symmetry": "Bu (⊥ b)", "relative_intensity": 100, "raman_active": false, "kinetic_energy": "C 73%, O 27%", "motion": "stretches C–O antisymmetrically"}, {"frequency_cm-1": 1532, "symmetry": "Bg", "relative_intensity": null, "raman_active": true, "kinetic_energy": "C 73%, O 27%", "motion": "stretches C–O antisymmetrically"}, {"frequency_cm-1": 1545, "symmetry": "Au (∥ b)", "relative_intensity": 36, "raman_active": false, "kinetic_energy": "C 73%, O 27%", "motion": "stretches C–O antisymmetrically"}]}, "structure": {"cell": {"a": 10.017, "b": 8.238, "c": 7.559, "beta": 122.5}, "sites": [["Ag", "4e", 0, 0.0605, 0.25], ["Bi", "4e", 0, 0.5843, 0.25], ["C", "8f", 0.2393, 0.3708, 0.289], ["O", "8f", 0.0929, 0.3746, 0.1272], ["O", "8f", 0.1514, 0.1951, 0.7188], ["O", "8f", 0.239, 0.0546, 0.5467]], "relaxed_in": "r²SCAN", "starting_structure": "a calculated one from the Alexandria database"}, "ground_state": {"method": "r²SCAN", "program": "dft", "energy_above_hull_meV_per_atom": 34, "magnetic_order": "none"}, "notes_on_the_results": {"notes": ["The Born charges, as means over directions and each element's atoms, are 1.29 for Ag, 4.95 for Bi, 2.34 for C and −1.82 for O. A line's dipole needn't follow from the mean Born charges, since their principal values run from 0.99 to 1.70 for Ag, from 0.30 to 4.10 for C and from −4.02 to −0.48 for O."]}, "run_times": {"this_property": ["r²SCAN DFPT Γ-point phonons, permittivity and Born charges with their ground state (20 atoms, 36 k-points, further k-points of its own for the field's response): 44 s on 16 vCPUs (AMD EPYC)."]}}